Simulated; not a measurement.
{"material": "monolayer h-BN on NiAl(110)", "family": "monolayer boron nitride on conductors", "design": {"channel": "h-BN", "contact": "NiAl", "face": null}, "system": "monolayer h-BN on NiAl(110)", "channel": "h-BN", "contact": "NiAl", "contact_structure": "B2", "contact_face": "(110)", "method": "One unstrained sheet on a slab of the contact, relaxed in r²SCAN+rVV10 by our DFT code, with 0.1 eV of Gaussian smearing, from a structure that the learned potential PET-MAD had chosen and relaxed. The free sheet's HSE06 band edges, with spin–orbit shifts from r²SCAN in VASP, are placed by the electrostatic potential at the sheet's innermost atoms. The values are the cells' weighted mean.", "check_against_measurements": {"summary": "Against published spectra on nine clean conductors (graphite, and faces of Cu, Ni, Pt, Ir, Rh and Ru, such as those of Fernandez et al.), the hole barriers were all too low, by 0.49 eV on average. The change from one contact to another was 0.40 eV off (root mean square), against 0.93 for predicting no change, or 0.39 against 0.52 without Ni. Rh counts at the upper of its two bands, and Ru at an upper band that was read by eye from a figure of Brugger et al. (2008). With the value that they state, the change is 1.14 eV off, against 1.44. A tenth measured contact gave no result. The other properties, the metallic compounds and the layered conductors but graphite weren't compared. These figures are from single relaxations, with no second start close to the contact.", "properties": {"hole barrier": {"bar": "missed, with an error in a change of 1.14 eV if Ru counts at its source's own value, against a bar of 0.40 and 1.44 for predicting no change, though the least resolved change rests on the 0.40 eV that its upper band gives", "least_change_taken_as_resolved": "0.4 eV"}}}, "known_limit": "A grown sheet's large moiré, with its tightly and loosely bound regions, isn't represented. Free h-BN's calculated conduction edge lies at Γ and near the vacuum level, so it is probably a diffuse state outside the sheet, which a contact would move. It was shifted rigidly all the same. The barrier to the sheet's own band at K is about 0.5 eV higher. The relaxation finds one minimum, from a learned potential's choice, though the sheet may have both a close one and a distant one.", "limits": "This is an ideal, clean and static contact to an undoped sheet, unlike a metal that is evaporated straight onto one. The free sheet's edges are moved rigidly, which leaves out the contact's screening of the gap and the mixing of their states. Barriers read from transistors can be far lower. Only pure Fe, Co and Ni have spin, and no charge density wave is looked for. The sheet can shift one thin slab's work function by up to about 0.3 eV.", "definitions": "The electron barrier is the sheet's conduction edge less the Fermi level, and the hole barrier the Fermi level less its valence edge. The spacing is between the two facing planes of atoms. The work of separation parts the two without letting either relax.", "free_sheet": {"structure": "honeycomb", "lattice_A": [2.499, 2.499], "ionisation_energy_eV": 6.576, "electron_affinity_eV": 0.955}, "values": {"electron_barrier_eV": 3.328, "hole_barrier_eV": 2.293, "work_function_of_slab_underside_eV": 4.907, "vacuum_level_change_on_adding_sheet_eV": -0.542, "rigid_work_of_separation_J_per_m2": 0.312, "spacing_between_outer_planes_A": 3.618}, "cells": [{"contact_thickness": "5 planes", "contact_strains": [0.031, 0.0102], "area_A2": 108.2, "weight": 0.5, "values": {"electron_barrier_eV": 3.301, "hole_barrier_eV": 2.32, "work_function_of_slab_underside_eV": 4.882, "vacuum_level_change_on_adding_sheet_eV": -0.544, "rigid_work_of_separation_J_per_m2": 0.311, "spacing_between_outer_planes_A": 3.613}, "largest_force_eV_per_A": 0.011, "structure_from_learned_potential": {"cell_A": [[-7.498, 4.329, 0.0], [-6.249, -10.823, 0.0], [0.0, 0.0, 25.543]], "symbols": ["B", "N", "B", "N", "B", "N", "B", "N", "B", "N", "B", "N", "B", "N", "B", "N", "B", "N", "B", "N", "B", "N", "B", "N", "B", "N", "B", "N", "B", "N", "B", "N", "B", "N", "B", "N", "B", "N", "B", "N", "Al", "Al", "Al", "Al", "Al", "Al", "Al", "Al", "Al", "Ni", "Ni", "Ni", "Ni", "Ni", "Ni", "Ni", "Ni", "Ni", "Al", "Al", "Al", "Al", "Al", "Al", "Al", "Al", "Al", "Ni", "Ni", "Ni", "Ni", "Ni", "Ni", "Ni", "Ni", "Ni", "Al", "Al", "Al", "Al", "Al", "Al", "Al", "Al", "Al", "Ni", "Ni", "Ni", "Ni", "Ni", "Ni", "Ni", "Ni", "Ni", "Al", "Al", "Al", "Al", "Al", "Al", "Al", "Al", "Al", "Ni", "Ni", "Ni", "Ni", "Ni", "Ni", "Ni", "Ni", "Ni", "Al", "Al", "Al", "Al", "Al", "Al", "Al", "Al", "Al", "Ni", "Ni", "Ni", "Ni", "Ni", "Ni", "Ni", "Ni", "Ni"], "positions_A": [[-20.078, -10.671, 18.486], [-20.078, -9.23, 18.519], [-16.327, -12.835, 18.502], [-16.327, -11.392, 18.494], [-17.575, -10.669, 18.463], [-17.574, -9.226, 18.486], [-18.827, -8.506, 18.526], [-18.827, -7.062, 18.533], [-13.826, -12.834, 18.526], [-13.825, -11.391, 18.528], [-15.076, -10.671, 18.507], [-15.075, -9.227, 18.494], [-16.325, -8.505, 18.485], [-16.324, -7.065, 18.508], [-17.575, -6.341, 18.531], [-17.576, -4.896, 18.512], [-12.576, -10.669, 18.52], [-12.575, -9.228, 18.523], [-13.824, -8.505, 18.51], [-13.825, -7.059, 18.492], [-15.077, -6.341, 18.499], [-15.079, -4.9, 18.515], [-16.326, -4.177, 18.505], [-16.324, -2.734, 18.511], [-11.328, -8.506, 18.515], [-11.328, -7.065, 18.532], [-12.574, -6.341, 18.514], [-12.573, -4.899, 18.526], [-13.826, -4.178, 18.526], [-13.826, -2.732, 18.499], [-15.076, -2.012, 18.499], [-15.076, -0.571, 18.521], [-10.078, -6.342, 18.537], [-10.078, -4.897, 18.531], [-11.326, -4.176, 18.514], [-11.327, -2.734, 18.502], [-12.576, -2.013, 18.478], [-12.577, -0.568, 18.443], [-8.827, -4.176, 18.543], [-8.828, -2.73, 18.524], [-8.052, 1.445, 15.077], [-4.024, 0.723, 15.081], [0.001, -0.005, 15.075], [-8.604, -1.446, 15.069], [-4.578, -2.165, 15.074], [-9.166, -4.328, 15.074], [-5.134, -5.048, 15.088], [-9.714, -7.215, 15.08], [-5.692, -7.938, 15.075], [-6.318, -0.36, 14.941], [-2.294, -1.084, 14.946], [-5.756, 2.524, 14.946], [-6.868, -3.251, 14.947], [-2.84, -3.972, 14.947], [-7.426, -6.128, 14.943], [-10.901, -2.524, 14.952], [-7.979, -9.02, 14.949], [-11.455, -5.413, 14.941], [-2.569, -2.525, 13.05], [-6.04, 1.082, 13.05], [-2.013, 0.361, 13.05], [-3.124, -5.411, 13.05], [-6.596, -1.804, 13.05], [-11.178, -3.968, 13.05], [-7.151, -4.69, 13.05], [-11.733, -6.854, 13.05], [-7.707, -7.576, 13.05], [-8.331, 0.0, 13.003], [-4.305, -0.722, 13.003], [-7.776, 2.886, 13.003], [-8.887, -2.886, 13.003], [-4.86, -3.608, 13.003], [-9.442, -5.772, 13.003], [-5.415, -6.494, 13.003], [-3.749, 2.165, 13.003], [-5.971, -9.38, 13.003], [-4.582, -2.165, 11.037], [-8.054, 1.443, 11.037], [-4.027, 0.722, 11.037], [-5.138, -5.051, 11.037], [-8.609, -1.443, 11.037], [-5.693, -7.937, 11.037], [-9.165, -4.329, 11.037], [0.0, 0.0, 11.037], [-9.72, -7.215, 11.037], [-2.847, -3.968, 11.037], [-6.318, -0.361, 11.037], [-2.291, -1.082, 11.037], [-10.9, -2.525, 11.037], [-6.873, -3.247, 11.037], [-11.456, -5.411, 11.037], [-7.429, -6.133, 11.037], [-5.763, 2.525, 11.037], [-7.984, -9.019, 11.037], [-6.596, -1.804, 9.024], [-2.569, -2.525, 9.024], [-6.04, 1.082, 9.024], [-7.151, -4.69, 9.024], [-3.124, -5.411, 9.024], [-7.707, -7.576, 9.024], [-11.178, -3.968, 9.024], [-2.013, 0.361, 9.024], [-11.733, -6.854, 9.024], [-4.86, -3.608, 9.078], [-8.331, 0.0, 9.078], [-4.305, -0.722, 9.078], [-5.415, -6.494, 9.078], [-8.887, -2.886, 9.078], [-5.971, -9.38, 9.078], [-9.442, -5.772, 9.078], [-7.776, 2.886, 9.078], [-3.749, 2.165, 9.078], [-8.609, -1.443, 7.0], [-4.582, -2.165, 7.0], [-8.054, 1.443, 7.0], [-9.165, -4.329, 7.0], [-5.138, -5.051, 7.0], [-9.72, -7.215, 7.0], [-5.693, -7.937, 7.0], [-4.027, 0.722, 7.0], [0.0, 0.0, 7.0], [-6.873, -3.247, 7.13], [-2.847, -3.968, 7.13], [-6.318, -0.361, 7.13], [-7.429, -6.133, 7.13], [-10.9, -2.525, 7.13], [-7.984, -9.019, 7.13], [-11.456, -5.411, 7.13], [-2.291, -1.082, 7.13], [-5.763, 2.525, 7.13]]}, "structure_after_dft": {"cell_A": [[-7.498, 4.329, 0.0], [-6.249, -10.823, 0.0], [0.0, 0.0, 25.543]], "symbols": ["B", "N", "B", "N", "B", "N", "B", "N", "B", "N", "B", "N", "B", "N", "B", "N", "B", "N", "B", "N", "B", "N", "B", "N", "B", "N", "B", "N", "B", "N", "B", "N", "B", "N", "B", "N", "B", "N", "B", "N", "Al", "Al", "Al", "Al", "Al", "Al", "Al", "Al", "Al", "Ni", "Ni", "Ni", "Ni", "Ni", "Ni", "Ni", "Ni", "Ni", "Al", "Al", "Al", "Al", "Al", "Al", "Al", "Al", "Al", "Ni", "Ni", "Ni", "Ni", "Ni", "Ni", "Ni", "Ni", "Ni", "Al", "Al", "Al", "Al", "Al", "Al", "Al", "Al", "Al", "Ni", "Ni", "Ni", "Ni", "Ni", "Ni", "Ni", "Ni", "Ni", "Al", "Al", "Al", "Al", "Al", "Al", "Al", "Al", "Al", "Ni", "Ni", "Ni", "Ni", "Ni", "Ni", "Ni", "Ni", "Ni", "Al", "Al", "Al", "Al", "Al", "Al", "Al", "Al", "Al", "Ni", "Ni", "Ni", "Ni", "Ni", "Ni", "Ni", "Ni", "Ni"], "positions_A": [[-20.077, -10.668, 18.565], [-20.076, -9.226, 18.588], [-16.326, -12.832, 18.57], [-16.326, -11.389, 18.573], [-17.574, -10.668, 18.552], [-17.576, -9.225, 18.561], [-18.827, -8.504, 18.576], [-18.826, -7.061, 18.585], [-13.826, -12.833, 18.582], [-13.827, -11.39, 18.582], [-15.076, -10.669, 18.571], [-15.075, -9.225, 18.565], [-16.326, -8.503, 18.557], [-16.326, -7.061, 18.571], [-17.576, -6.341, 18.574], [-17.576, -4.897, 18.57], [-12.577, -10.668, 18.578], [-12.577, -9.225, 18.588], [-13.825, -8.504, 18.57], [-13.826, -7.059, 18.56], [-15.078, -6.339, 18.56], [-15.077, -4.896, 18.568], [-16.326, -4.175, 18.562], [-16.327, -2.732, 18.569], [-11.328, -8.503, 18.577], [-11.327, -7.06, 18.593], [-12.575, -6.338, 18.572], [-12.577, -4.895, 18.572], [-13.827, -4.175, 18.564], [-13.826, -2.732, 18.561], [-15.077, -2.01, 18.562], [-15.077, -0.568, 18.585], [-10.078, -6.339, 18.582], [-10.077, -4.896, 18.587], [-11.327, -4.174, 18.57], [-11.327, -2.731, 18.57], [-12.576, -2.011, 18.555], [-12.577, -0.567, 18.544], [-8.827, -4.174, 18.586], [-8.828, -2.731, 18.585], [-8.057, 1.444, 15.033], [-4.026, 0.726, 15.033], [-0.002, -0.004, 15.037], [-8.609, -1.445, 15.032], [-4.58, -2.166, 15.032], [-9.167, -4.329, 15.031], [-5.137, -5.049, 15.04], [-9.717, -7.215, 15.032], [-5.694, -7.936, 15.032], [-6.318, -0.36, 14.884], [-2.294, -1.079, 14.884], [-5.763, 2.525, 14.884], [-6.872, -3.247, 14.885], [-2.846, -3.972, 14.883], [-7.429, -6.129, 14.882], [-10.903, -2.525, 14.886], [-7.981, -9.021, 14.886], [-11.458, -5.414, 14.884], [-2.569, -2.525, 13.005], [-6.04, 1.082, 13.005], [-2.013, 0.361, 13.005], [-3.124, -5.411, 13.005], [-6.596, -1.804, 13.005], [-11.178, -3.968, 13.005], [-7.151, -4.69, 13.005], [-11.733, -6.854, 13.005], [-7.707, -7.576, 13.005], [-8.331, 0.0, 12.966], [-4.305, -0.722, 12.966], [-7.776, 2.886, 12.966], [-8.887, -2.886, 12.966], [-4.86, -3.608, 12.966], [-9.442, -5.772, 12.966], [-5.415, -6.494, 12.966], [-3.749, 2.165, 12.966], [-5.971, -9.38, 12.966], [-4.582, -2.165, 11.007], [-8.054, 1.443, 11.007], [-4.027, 0.722, 11.007], [-5.138, -5.051, 11.007], [-8.609, -1.443, 11.007], [-5.693, -7.937, 11.007], [-9.165, -4.329, 11.007], [0.0, 0.0, 11.007], [-9.72, -7.215, 11.007], [-2.847, -3.968, 11.009], [-6.318, -0.361, 11.009], [-2.291, -1.082, 11.009], [-10.9, -2.525, 11.009], [-6.873, -3.247, 11.009], [-11.456, -5.411, 11.009], [-7.429, -6.133, 11.009], [-5.763, 2.525, 11.009], [-7.984, -9.019, 11.009], [-6.596, -1.804, 9.013], [-2.569, -2.525, 9.013], [-6.04, 1.082, 9.013], [-7.151, -4.69, 9.013], [-3.124, -5.411, 9.013], [-7.707, -7.576, 9.013], [-11.178, -3.968, 9.013], [-2.013, 0.361, 9.013], [-11.733, -6.854, 9.013], [-4.86, -3.608, 9.048], [-8.331, 0.0, 9.048], [-4.305, -0.722, 9.048], [-5.415, -6.494, 9.048], [-8.887, -2.886, 9.048], [-5.971, -9.38, 9.048], [-9.442, -5.772, 9.048], [-7.776, 2.886, 9.048], [-3.749, 2.165, 9.048], [-8.609, -1.443, 6.974], [-4.582, -2.165, 6.974], [-8.054, 1.443, 6.974], [-9.165, -4.329, 6.974], [-5.138, -5.051, 6.974], [-9.72, -7.215, 6.974], [-5.693, -7.937, 6.974], [-4.027, 0.722, 6.974], [0.0, 0.0, 6.974], [-6.873, -3.247, 7.138], [-2.847, -3.968, 7.138], [-6.318, -0.361, 7.138], [-7.429, -6.133, 7.138], [-10.9, -2.525, 7.138], [-7.984, -9.019, 7.138], [-11.456, -5.411, 7.138], [-2.291, -1.082, 7.138], [-5.763, 2.525, 7.138]]}}, {"contact_thickness": "6 planes", "contact_strains": [0.031, 0.0102], "area_A2": 108.2, "weight": 0.5, "values": {"electron_barrier_eV": 3.356, "hole_barrier_eV": 2.265, "work_function_of_slab_underside_eV": 4.932, "vacuum_level_change_on_adding_sheet_eV": -0.54, "rigid_work_of_separation_J_per_m2": 0.312, "spacing_between_outer_planes_A": 3.622}, "largest_force_eV_per_A": 0.004, "structure_from_learned_potential": {"cell_A": [[-7.498, 4.329, 0.0], [-6.249, -10.823, 0.0], [0.0, 0.0, 27.54]], "symbols": ["B", "N", "B", "N", "B", "N", "B", "N", "B", "N", "B", "N", "B", "N", "B", "N", "B", "N", "B", "N", "B", "N", "B", "N", "B", "N", "B", "N", "B", "N", "B", "N", "B", "N", "B", "N", "B", "N", "B", "N", "Al", "Al", "Al", "Al", "Al", "Al", "Al", "Al", "Al", "Ni", "Ni", "Ni", "Ni", "Ni", "Ni", "Ni", "Ni", "Ni", "Al", "Al", "Al", "Al", "Al", "Al", "Al", "Al", "Al", "Ni", "Ni", "Ni", "Ni", "Ni", "Ni", "Ni", "Ni", "Ni", "Al", "Al", "Al", "Al", "Al", "Al", "Al", "Al", "Al", "Ni", "Ni", "Ni", "Ni", "Ni", "Ni", "Ni", "Ni", "Ni", "Al", "Al", "Al", "Al", "Al", "Al", "Al", "Al", "Al", "Ni", "Ni", "Ni", "Ni", "Ni", "Ni", "Ni", "Ni", "Ni", "Al", "Al", "Al", "Al", "Al", "Al", "Al", "Al", "Al", "Ni", "Ni", "Ni", "Ni", "Ni", "Ni", "Ni", "Ni", "Ni", "Al", "Al", "Al", "Al", "Al", "Al", "Al", "Al", "Al", "Ni", "Ni", "Ni", "Ni", "Ni", "Ni", "Ni", "Ni", "Ni"], "positions_A": [[-23.001, -12.879, 20.51], [-23.002, -11.432, 20.489], [-19.254, -15.044, 20.525], [-19.254, -13.598, 20.498], [-20.504, -12.879, 20.502], [-20.505, -11.439, 20.519], [-21.751, -10.715, 20.507], [-21.75, -9.272, 20.521], [-16.756, -15.044, 20.497], [-16.758, -13.602, 20.51], [-18.004, -12.879, 20.495], [-18.003, -11.437, 20.504], [-19.254, -10.716, 20.531], [-19.255, -9.27, 20.533], [-20.503, -8.55, 20.513], [-20.504, -7.108, 20.501], [-15.505, -12.88, 20.52], [-15.504, -11.435, 20.496], [-16.755, -10.714, 20.494], [-16.755, -9.273, 20.514], [-18.004, -8.55, 20.54], [-18.005, -7.104, 20.52], [-19.255, -6.385, 20.5], [-19.255, -4.942, 20.496], [-14.255, -10.715, 20.476], [-14.256, -9.27, 20.442], [-15.508, -8.55, 20.483], [-15.508, -7.11, 20.517], [-16.755, -6.385, 20.522], [-16.754, -4.941, 20.526], [-18.004, -4.222, 20.509], [-18.004, -2.778, 20.499], [-13.005, -8.549, 20.465], [-13.004, -7.106, 20.49], [-14.257, -6.386, 20.527], [-14.257, -4.941, 20.532], [-15.504, -4.22, 20.517], [-15.503, -2.779, 20.515], [-11.755, -6.385, 20.489], [-11.754, -4.944, 20.506], [-8.05, 1.444, 17.088], [-4.022, 0.718, 17.068], [0.004, -0.0, 17.073], [-8.608, -1.444, 17.074], [-4.584, -2.164, 17.071], [-9.164, -4.334, 17.073], [-5.132, -5.051, 17.078], [-9.718, -7.214, 17.077], [-5.691, -7.936, 17.081], [-6.318, -0.359, 16.951], [-2.286, -1.087, 16.946], [-5.756, 2.522, 16.946], [-6.873, -3.248, 16.94], [-2.844, -3.964, 16.942], [-7.423, -6.134, 16.945], [-10.896, -2.526, 16.948], [-7.984, -9.018, 16.94], [-11.459, -5.414, 16.946], [-2.569, -2.525, 15.049], [-6.04, 1.082, 15.049], [-2.013, 0.361, 15.049], [-3.124, -5.411, 15.049], [-6.596, -1.804, 15.049], [-11.178, -3.968, 15.049], [-7.151, -4.69, 15.049], [-11.733, -6.854, 15.049], [-7.707, -7.576, 15.049], [-8.331, 0.0, 15.003], [-4.305, -0.722, 15.003], [-7.776, 2.886, 15.003], [-8.887, -2.886, 15.003], [-4.86, -3.608, 15.003], [-9.442, -5.772, 15.003], [-5.415, -6.494, 15.003], [-3.749, 2.165, 15.003], [-5.971, -9.38, 15.003], [-4.582, -2.165, 13.032], [-8.054, 1.443, 13.032], [-4.027, 0.722, 13.032], [-5.138, -5.051, 13.032], [-8.609, -1.443, 13.032], [-5.693, -7.937, 13.032], [-9.165, -4.329, 13.032], [0.0, 0.0, 13.032], [-9.72, -7.215, 13.032], [-2.847, -3.968, 13.044], [-6.318, -0.361, 13.044], [-2.291, -1.082, 13.044], [-10.9, -2.525, 13.044], [-6.873, -3.247, 13.044], [-11.456, -5.411, 13.044], [-7.429, -6.133, 13.044], [-5.763, 2.525, 13.044], [-7.984, -9.019, 13.044], [-6.596, -1.804, 11.042], [-2.569, -2.525, 11.042], [-6.04, 1.082, 11.042], [-7.151, -4.69, 11.042], [-3.124, -5.411, 11.042], [-7.707, -7.576, 11.042], [-11.178, -3.968, 11.042], [-2.013, 0.361, 11.042], [-11.733, -6.854, 11.042], [-4.86, -3.608, 11.03], [-8.331, 0.0, 11.03], [-4.305, -0.722, 11.03], [-5.415, -6.494, 11.03], [-8.887, -2.886, 11.03], [-5.971, -9.38, 11.03], [-9.442, -5.772, 11.03], [-7.776, 2.886, 11.03], [-3.749, 2.165, 11.03], [-8.609, -1.443, 9.024], [-4.582, -2.165, 9.024], [-8.054, 1.443, 9.024], [-9.165, -4.329, 9.024], [-5.138, -5.051, 9.024], [-9.72, -7.215, 9.024], [-5.693, -7.937, 9.024], [-4.027, 0.722, 9.024], [0.0, 0.0, 9.024], [-6.873, -3.247, 9.078], [-2.847, -3.968, 9.078], [-6.318, -0.361, 9.078], [-7.429, -6.133, 9.078], [-10.9, -2.525, 9.078], [-7.984, -9.019, 9.078], [-11.456, -5.411, 9.078], [-2.291, -1.082, 9.078], [-5.763, 2.525, 9.078], [-3.124, -5.411, 7.0], [-6.596, -1.804, 7.0], [-2.569, -2.525, 7.0], [-11.178, -3.968, 7.0], [-7.151, -4.69, 7.0], [-11.733, -6.854, 7.0], [-7.707, -7.576, 7.0], [-6.04, 1.082, 7.0], [-2.013, 0.361, 7.0], [-8.887, -2.886, 7.131], [-4.86, -3.608, 7.131], [-8.331, 0.0, 7.131], [-9.442, -5.772, 7.131], [-5.415, -6.494, 7.131], [-3.749, 2.165, 7.131], [-5.971, -9.38, 7.131], [-4.305, -0.722, 7.131], [-7.776, 2.886, 7.131]]}, "structure_after_dft": {"cell_A": [[-7.498, 4.329, 0.0], [-6.249, -10.823, 0.0], [0.0, 0.0, 27.54]], "symbols": ["B", "N", "B", "N", "B", "N", "B", "N", "B", "N", "B", "N", "B", "N", "B", "N", "B", "N", "B", "N", "B", "N", "B", "N", "B", "N", "B", "N", "B", "N", "B", "N", "B", "N", "B", "N", "B", "N", "B", "N", "Al", "Al", "Al", "Al", "Al", "Al", "Al", "Al", "Al", "Ni", "Ni", "Ni", "Ni", "Ni", "Ni", "Ni", "Ni", "Ni", "Al", "Al", "Al", "Al", "Al", "Al", "Al", "Al", "Al", "Ni", "Ni", "Ni", "Ni", "Ni", "Ni", "Ni", "Ni", "Ni", "Al", "Al", "Al", "Al", "Al", "Al", "Al", "Al", "Al", "Ni", "Ni", "Ni", "Ni", "Ni", "Ni", "Ni", "Ni", "Ni", "Al", "Al", "Al", "Al", "Al", "Al", "Al", "Al", "Al", "Ni", "Ni", "Ni", "Ni", "Ni", "Ni", "Ni", "Ni", "Ni", "Al", "Al", "Al", "Al", "Al", "Al", "Al", "Al", "Al", "Ni", "Ni", "Ni", "Ni", "Ni", "Ni", "Ni", "Ni", "Ni", "Al", "Al", "Al", "Al", "Al", "Al", "Al", "Al", "Al", "Ni", "Ni", "Ni", "Ni", "Ni", "Ni", "Ni", "Ni", "Ni"], "positions_A": [[-23.005, -12.875, 20.577], [-23.006, -11.431, 20.569], [-19.257, -15.042, 20.58], [-19.258, -13.598, 20.574], [-20.508, -12.875, 20.583], [-20.506, -11.433, 20.599], [-21.754, -10.71, 20.58], [-21.756, -9.267, 20.581], [-16.759, -15.04, 20.567], [-16.758, -13.597, 20.575], [-18.007, -12.876, 20.567], [-18.008, -11.433, 20.573], [-19.258, -10.711, 20.588], [-19.256, -9.268, 20.594], [-20.506, -8.546, 20.578], [-20.507, -7.103, 20.577], [-15.509, -12.876, 20.571], [-15.508, -11.433, 20.566], [-16.758, -10.711, 20.566], [-16.758, -9.269, 20.59], [-18.007, -8.547, 20.593], [-18.007, -7.103, 20.591], [-19.258, -6.382, 20.577], [-19.257, -4.938, 20.579], [-14.258, -10.712, 20.56], [-14.258, -9.268, 20.547], [-15.51, -8.546, 20.569], [-15.508, -7.104, 20.592], [-16.757, -6.382, 20.588], [-16.758, -4.939, 20.587], [-18.008, -4.218, 20.578], [-18.006, -2.774, 20.571], [-13.007, -8.546, 20.557], [-13.009, -7.103, 20.566], [-14.26, -6.382, 20.581], [-14.259, -4.939, 20.59], [-15.508, -4.217, 20.583], [-15.508, -2.774, 20.594], [-11.758, -6.382, 20.563], [-11.759, -4.94, 20.577], [-8.054, 1.444, 17.039], [-4.026, 0.72, 17.029], [0.002, -0.001, 17.03], [-8.61, -1.442, 17.03], [-4.584, -2.164, 17.029], [-9.166, -4.333, 17.035], [-5.135, -5.051, 17.031], [-9.723, -7.215, 17.031], [-5.692, -7.932, 17.032], [-6.321, -0.361, 16.88], [-2.289, -1.082, 16.879], [-5.762, 2.521, 16.877], [-6.875, -3.249, 16.878], [-2.846, -3.965, 16.876], [-7.429, -6.133, 16.878], [-10.896, -2.527, 16.88], [-7.984, -9.018, 16.878], [-11.459, -5.408, 16.879], [-2.569, -2.525, 14.999], [-6.04, 1.082, 14.999], [-2.013, 0.361, 14.999], [-3.124, -5.411, 14.999], [-6.596, -1.804, 14.999], [-11.178, -3.968, 14.999], [-7.151, -4.69, 14.999], [-11.733, -6.854, 14.999], [-7.707, -7.576, 14.999], [-8.331, 0.0, 14.97], [-4.305, -0.722, 14.97], [-7.776, 2.886, 14.97], [-8.887, -2.886, 14.97], [-4.86, -3.608, 14.97], [-9.442, -5.772, 14.97], [-5.415, -6.494, 14.97], [-3.749, 2.165, 14.97], [-5.971, -9.38, 14.97], [-4.582, -2.165, 12.999], [-8.054, 1.443, 12.999], [-4.027, 0.722, 12.999], [-5.138, -5.051, 12.999], [-8.609, -1.443, 12.999], [-5.693, -7.937, 12.999], [-9.165, -4.329, 12.999], [0.0, 0.0, 12.999], [-9.72, -7.215, 12.999], [-2.847, -3.968, 13.013], [-6.318, -0.361, 13.013], [-2.291, -1.082, 13.013], [-10.9, -2.525, 13.013], [-6.873, -3.247, 13.013], [-11.456, -5.411, 13.013], [-7.429, -6.133, 13.013], [-5.763, 2.525, 13.013], [-7.984, -9.019, 13.013], [-6.596, -1.804, 11.021], [-2.569, -2.525, 11.021], [-6.04, 1.082, 11.021], [-7.151, -4.69, 11.021], [-3.124, -5.411, 11.021], [-7.707, -7.576, 11.021], [-11.178, -3.968, 11.021], [-2.013, 0.361, 11.021], [-11.733, -6.854, 11.021], [-4.86, -3.608, 11.008], [-8.331, 0.0, 11.008], [-4.305, -0.722, 11.008], [-5.415, -6.494, 11.008], [-8.887, -2.886, 11.008], [-5.971, -9.38, 11.008], [-9.442, -5.772, 11.008], [-7.776, 2.886, 11.008], [-3.749, 2.165, 11.008], [-8.609, -1.443, 9.022], [-4.582, -2.165, 9.022], [-8.054, 1.443, 9.022], [-9.165, -4.329, 9.022], [-5.138, -5.051, 9.022], [-9.72, -7.215, 9.022], [-5.693, -7.937, 9.022], [-4.027, 0.722, 9.022], [0.0, 0.0, 9.022], [-6.873, -3.247, 9.048], [-2.847, -3.968, 9.048], [-6.318, -0.361, 9.048], [-7.429, -6.133, 9.048], [-10.9, -2.525, 9.048], [-7.984, -9.019, 9.048], [-11.456, -5.411, 9.048], [-2.291, -1.082, 9.048], [-5.763, 2.525, 9.048], [-3.124, -5.411, 6.98], [-6.596, -1.804, 6.98], [-2.569, -2.525, 6.98], [-11.178, -3.968, 6.98], [-7.151, -4.69, 6.98], [-11.733, -6.854, 6.98], [-7.707, -7.576, 6.98], [-6.04, 1.082, 6.98], [-2.013, 0.361, 6.98], [-8.887, -2.886, 7.146], [-4.86, -3.608, 7.146], [-8.331, 0.0, 7.146], [-9.442, -5.772, 7.146], [-5.415, -6.494, 7.146], [-3.749, 2.165, 7.146], [-5.971, -9.38, 7.146], [-4.305, -0.722, 7.146], [-7.776, 2.886, 7.146]]}}], "run_times": ["starting structure from the learned potential PET-MAD, 2 runs (130 to 148 atoms): 101 to 159 s each on 16 vCPUs (AMD EPYC).", "r²SCAN+rVV10 relaxation in our DFT code, 2 runs (130 to 148 atoms): 285 to 336 s each on 60 vCPUs (AMD EPYC).", "r²SCAN+rVV10 single point in our DFT code, 2 runs (130 to 148 atoms): 132 to 190 s each on 60 vCPUs (AMD EPYC).", "r²SCAN+rVV10 single points on the whole and its two parts in our DFT code, 2 runs (130 to 148 atoms): 116 to 119 s each on 60 vCPUs (AMD EPYC)."]}